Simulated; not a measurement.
{"material": "amorphous SiO₂/largely crystalline HfO₂ with an oxide layer of 50% Nb and 50% Tb", "family": "dipole layers between amorphous silica and largely crystalline hafnia", "design": {"dopant": "Nb", "codopant": "Tb", "share": 50}, "added_cations_1e14_per_cm2": {"Nb": 3.63, "Tb": 3.63}, "method": "Learned potentials made this structure. NEP89 quenched the two films, and PET-MAD relaxed them, and then, with every mass set to 25 u, melted the middle of the stack at 5000 K, held it at 3200 K for 4.5 ps, cooled it to 1400 K in 9 ps and then to 100 K, and relaxed it. r²SCAN in our DFT code at 500 eV (PAW, Γ point, dipole correction) then relaxed it for up to 12 steps, towards 0.12 eV/Å. Atoms tagged 0 stayed where the potentials put them, and those tagged 2 moved as one body. The undoped stacks' and crystalline oxides' values were calculated beforehand in our DFT code, with the same PAW files. A threshold shift is the vacuum step of a blank, which is the same stack with a layer of HfO₂, less this stack's. The learned potential is poor for open 4f shells, so it melted Y in place of Tb, and only the DFT relaxation tells the two apart. There Tb is trivalent, with its 4f electrons held in the core, so their levels are left out of the gap.", "check_against_measurements": "This method missed its check: for six elements, differences between mean shifts were 0.32 V off, where 0.25 was allowed and predicting no change gives 0.44. That supports a large change's direction, and not its size. The other quantities are unchecked. No measured shift was compared for Nb. No measured shift was compared for Tb.", "limits": "There is no silicon channel, gate metal or fixed charge, and the layer was put at the interface by hand. The potentials have no explicit long-range electrostatics. PET-MAD's energies favour large dipoles more than r²SCAN's do, so it probably exaggerates differences between layers. The slab's free faces can set its gap. The melt's height is fixed by an assumed volume for each oxide, which the added thickness mostly repeats.", "note": "This is one small glass. Its step scatters from glass to glass by 0.6 to 1.2 V, depending on the layer, so only the mean of many is a prediction. A state's shares are as our DFT code divides it among the atoms, and another division would give other shares.", "caution": "Some of these results are doubtful; see the notes after them.", "zero_of_the_shifts": "The blank only adds HfO₂ to HfO₂, which should shift nothing, yet its vacuum step lies 0.26 ± 0.05 V from that of the stack with no layer, for an unknown cause. So the zero of these shifts is unsure by about that much, and those from the blank were mostly more negative than the measured ones. This layer's mean shift is negative from the blank and positive from the stack with no layer, so the calculation doesn't show which way it moves a threshold.", "threshold_shift_of_all_cells_V": {"mean": -0.138, "standard_error": 0.072, "cells": 128, "mean_from_the_stack_with_no_layer": 0.127}, "r2SCAN": {"vacuum_step_hafnia_less_silica_eV": -1.285, "slab_gap_eV": 3.835, "highest_filled_state_shares": {"O": 0.94, "Si": 0.0, "Hf": 0.05, "Nb": 0.0, "Tb": 0.01}, "lowest_empty_state_shares": {"O": 0.33, "Si": 0.01, "Hf": 0.02, "Nb": 0.63, "Tb": 0.01}, "threshold_shift_V": 0.738, "largest_force_left_eV_per_angstrom": 0.077, "dopants": {"Nb": {"effective_coordination_number": 4.21, "oxygen_bond_angstrom": 1.902, "share_of_its_oxygens_on_Si": 0.33, "share_of_its_oxygens_on_Hf": 0.44}, "Tb": {"effective_coordination_number": 5.56, "oxygen_bond_angstrom": 2.289, "share_of_its_oxygens_on_Si": 0.36, "share_of_its_oxygens_on_Hf": 0.59}}, "Si_O_Si_bridges": 41, "oxygens_on_one_Si": 14, "O_O_bonds": 0}, "structure_from_the_learned_potentials": {"cell_angstrom": [10.5, 10.5, 30.0], "elements": "O O Si Si O O O O O Si O O O Si Si Si O O Si O Si O O Si O Si O Si O O O O O O O Si Si O Si O Si Si Si O O O Si Si O Si O O O O Si O O Si O O O O O O Si O O O O O Si O Hf O O O O Hf Hf Hf O O O O O Hf O Hf O Hf O O O O Hf Hf O O Hf O O O Hf Hf Hf O O O O Hf O O Hf O O Hf Hf O O O O O O O O Hf O Hf O O O O Hf O O O Hf Hf O Hf O O Hf O O Nb O O O O O O O O Nb O Tb Tb Tb O Nb O Tb O O Nb O O", "tags": "010111000101001111101011001110110110000000100001010000011011101101010011221212221111212121112222121211121222112221121122122111121112122122211212111111111111111111111111", "positions_angstrom": [[4.548, 9.423, 6.541], [9.81, 3.288, 9.706], [1.286, 8.733, 9.15], [0.026, 1.852, 10.079], [1.458, 5.364, 15.846], [5.172, 0.264, 12.963], [8.358, 1.677, 8.711], [8.595, 7.397, 8.004], [8.01, 4.345, 7.816], [4.704, 6.956, 10.405], [7.079, 8.586, 6.051], [3.579, 0.719, 10.692], [4.397, 6.359, 8.928], [4.321, 5.8, 7.431], [2.788, 6.581, 12.804], [4.411, 0.92, 16.507], [9.055, 8.691, 10.445], [8.761, 6.096, 10.275], [7.519, 6.028, 11.343], [0.946, 1.65, 8.693], [9.343, 7.379, 9.482], [2.76, 8.645, 8.462], [5.962, 1.249, 9.937], [5.063, 3.533, 15.144], [8.089, 6.135, 5.825], [7.242, 4.876, 6.472], [7.978, 9.883, 12.673], [4.473, 1.894, 10.026], [2.422, 0.134, 12.833], [6.336, 0.711, 5.569], [4.465, 8.57, 10.624], [3.742, 6.231, 11.519], [6.229, 2.314, 7.608], [1.308, 6.014, 12.764], [2.703, 8.239, 12.938], [0.662, 1.818, 7.082], [0.393, 9.435, 6.475], [3.767, 2.085, 8.543], [6.037, 2.273, 6.011], [2.039, 2.406, 6.506], [8.977, 3.139, 8.28], [6.831, 1.205, 8.609], [2.096, 0.488, 11.275], [0.237, 0.528, 6.176], [6.647, 10.227, 7.988], [4.456, 2.57, 5.87], [3.451, 2.866, 7.125], [9.243, 9.82, 11.615], [1.895, 8.942, 6.033], [3.018, 5.689, 15.652], [9.952, 2.892, 6.997], [6.951, 3.549, 5.499], [3.434, 4.455, 7.408], [9.718, 8.455, 5.882], [8.378, 7.651, 6.417], [4.724, 3.144, 11.039], [9.553, 0.716, 10.805], [3.227, 8.516, 6.888], [1.233, 1.851, 11.177], [8.028, 6.702, 12.719], [5.184, 1.896, 15.314], [3.613, 6.975, 6.561], [6.184, 4.207, 16.073], [6.284, 6.813, 10.654], [6.135, 9.835, 6.49], [10.456, 9.432, 12.692], [0.512, 7.299, 9.326], [3.662, 4.149, 15.772], [0.296, 9.447, 8.088], [5.799, 5.492, 6.865], [5.922, 3.432, 12.168], [1.465, 9.701, 10.458], [1.47, 0.086, 22.971], [5.304, 8.841, 22.492], [3.724, 10.144, 15.745], [0.101, 0.09, 24.444], [6.47, 7.093, 20.878], [9.307, 1.836, 24.071], [1.469, 7.087, 22.97], [9.307, 8.835, 24.074], [8.45, 3.521, 17.34], [4.083, 3.67, 20.06], [3.899, 0.176, 20.448], [3.526, 6.202, 14.217], [5.35, 7.09, 24.45], [7.792, 7.226, 19.33], [8.161, 0.086, 24.5], [5.223, 5.262, 20.398], [2.582, 1.836, 22.688], [0.38, 5.288, 20.355], [1.566, 5.309, 18.716], [0.381, 2.134, 18.306], [0.102, 7.089, 24.445], [8.161, 3.587, 24.498], [4.054, 8.835, 24.075], [6.718, 7.087, 22.976], [6.746, 5.314, 18.877], [0.054, 5.342, 22.487], [6.934, 0.755, 13.882], [7.83, 1.837, 22.688], [8.613, 6.722, 17.532], [6.689, 9.625, 15.102], [7.702, 3.376, 19.275], [1.469, 3.587, 22.97], [4.91, 8.945, 20.246], [8.161, 7.086, 24.501], [5.35, 0.088, 24.449], [7.83, 5.338, 22.687], [6.247, 1.978, 18.917], [4.899, 1.863, 20.41], [7.832, 8.836, 22.688], [5.35, 3.588, 24.45], [4.053, 5.336, 24.076], [0.314, 0.053, 15.376], [1.268, 3.51, 20.888], [4.054, 1.835, 24.077], [7.289, 0.141, 18.755], [4.003, 6.827, 20.106], [0.055, 8.841, 22.488], [5.304, 5.341, 22.493], [9.4, 3.969, 20.093], [0.101, 3.588, 24.443], [2.909, 3.587, 24.498], [1.419, 7.167, 20.77], [9.432, 6.84, 20.375], [0.017, 1.95, 20.236], [6.528, 3.61, 20.932], [6.719, 0.086, 22.977], [6.441, 10.448, 20.686], [8.592, 1.526, 19.752], [3.77, 8.761, 18.541], [2.909, 0.086, 24.499], [2.547, 7.169, 18.688], [0.054, 1.841, 22.486], [2.583, 8.837, 22.684], [0.761, 0.086, 20.705], [9.306, 5.336, 24.072], [6.718, 3.587, 22.976], [5.303, 1.842, 22.492], [7.368, 8.004, 14.147], [0.884, 8.356, 18.454], [2.908, 7.086, 24.498], [0.053, 8.716, 20.3], [2.582, 5.337, 22.686], [5.188, 3.898, 13.569], [1.205, 9.596, 14.116], [6.937, 4.545, 11.577], [8.305, 1.773, 15.012], [0.397, 2.797, 15.773], [6.861, 2.205, 12.541], [1.183, 8.084, 15.157], [3.462, 1.874, 17.366], [5.641, 0.186, 17.351], [9.13, 7.947, 15.038], [4.338, 9.262, 12.408], [6.379, 8.65, 18.686], [1.887, 3.368, 17.307], [10.499, 6.234, 14.426], [5.042, 8.614, 16.652], [8.832, 9.097, 19.266], [7.605, 5.434, 16.431], [5.443, 8.09, 13.203], [9.924, 8.927, 16.819], [3.529, 6.666, 16.872], [8.791, 0.319, 17.288], [9.415, 2.048, 16.466], [8.723, 5.097, 15.107], [6.549, 6.906, 15.712]]}, "structure_after_r2SCAN": {"cell_angstrom": [10.5, 10.5, 30.0], "elements": "O O Si Si O O O O O Si O O O Si Si Si O O Si O Si O O Si O Si O Si O O O O O O O Si Si O Si O Si Si Si O O O Si Si O Si O O O O Si O O Si O O O O O O Si O O O O O Si O Hf O O O O Hf Hf Hf O O O O O Hf O Hf O Hf O O O O Hf Hf O O Hf O O O Hf Hf Hf O O O O Hf O O Hf O O Hf Hf O O O O O O O O Hf O Hf O O O O Hf O O O Hf Hf O Hf O O Hf O O Nb O O O O O O O O Nb O Tb Tb Tb O Nb O Tb O O Nb O O", "tags": "010111000101001111101011001110110110000000100001010000011011101101010011221212221111212121112222121211121222112221121122122111121112122122211212111111111111111111111111", "positions_angstrom": [[4.548, 9.423, 6.541], [9.809, 3.284, 9.706], [1.286, 8.733, 9.15], [0.023, 1.848, 10.076], [1.241, 5.175, 15.485], [5.165, 0.195, 12.726], [8.358, 1.677, 8.711], [8.595, 7.397, 8.004], [8.01, 4.345, 7.816], [4.729, 6.948, 10.375], [7.079, 8.586, 6.051], [3.54, 0.663, 10.599], [4.397, 6.359, 8.928], [4.321, 5.8, 7.431], [2.678, 6.534, 12.62], [4.131, 0.608, 16.103], [9.125, 8.631, 10.458], [8.766, 6.02, 10.158], [7.534, 5.931, 11.216], [0.946, 1.65, 8.693], [9.363, 7.352, 9.461], [2.76, 8.645, 8.462], [5.952, 1.218, 9.927], [4.892, 3.286, 14.935], [8.089, 6.135, 5.825], [7.242, 4.876, 6.472], [7.979, 9.739, 12.526], [4.457, 1.843, 9.994], [2.48, 0.098, 12.756], [6.336, 0.711, 5.569], [4.486, 8.559, 10.536], [3.722, 6.212, 11.414], [6.229, 2.314, 7.608], [1.208, 5.973, 12.474], [2.598, 8.179, 12.82], [0.662, 1.818, 7.082], [0.393, 9.435, 6.475], [3.767, 2.085, 8.543], [6.037, 2.273, 6.011], [2.039, 2.406, 6.506], [8.977, 3.139, 8.28], [6.831, 1.205, 8.609], [2.077, 0.482, 11.238], [0.237, 0.528, 6.176], [6.647, 10.227, 7.988], [4.456, 2.57, 5.87], [3.451, 2.866, 7.125], [9.345, 9.78, 11.6], [1.895, 8.942, 6.033], [2.808, 5.407, 15.35], [9.952, 2.892, 6.997], [6.951, 3.549, 5.499], [3.434, 4.455, 7.408], [9.718, 8.455, 5.882], [8.378, 7.651, 6.417], [4.675, 3.108, 10.976], [9.564, 0.685, 10.77], [3.227, 8.516, 6.888], [1.226, 1.85, 11.18], [8.103, 6.552, 12.592], [4.954, 1.643, 15.029], [3.613, 6.975, 6.561], [5.963, 3.891, 15.957], [6.309, 6.81, 10.638], [6.135, 9.835, 6.49], [10.519, 9.533, 12.73], [0.512, 7.299, 9.326], [3.435, 3.86, 15.448], [0.296, 9.447, 8.088], [5.799, 5.492, 6.865], [5.909, 3.362, 12.052], [1.435, 9.689, 10.453], [1.226, -0.295, 22.501], [5.06, 8.459, 22.022], [3.34, 9.895, 15.244], [-0.143, -0.292, 23.974], [6.245, 6.74, 20.417], [9.063, 1.454, 23.602], [1.225, 6.705, 22.5], [9.063, 8.453, 23.604], [8.352, 3.213, 16.932], [3.844, 3.316, 19.509], [3.7, -0.179, 20.008], [3.395, 6.058, 14.013], [5.106, 6.708, 23.98], [7.56, 6.859, 18.87], [7.917, -0.296, 24.03], [4.992, 4.891, 19.933], [2.337, 1.455, 22.218], [0.075, 4.923, 19.918], [1.296, 5.0, 18.324], [0.192, 1.765, 17.895], [-0.142, 6.708, 23.975], [7.917, 3.205, 24.028], [3.81, 8.453, 23.605], [6.474, 6.705, 22.506], [6.524, 4.963, 18.481], [-0.19, 4.96, 22.017], [6.938, 0.58, 13.645], [7.585, 1.455, 22.218], [8.511, 6.201, 17.198], [6.592, 9.474, 14.874], [7.456, 3.014, 18.776], [1.225, 3.205, 22.501], [4.712, 8.593, 19.8], [7.917, 6.704, 24.031], [5.106, -0.293, 23.979], [7.586, 4.956, 22.217], [6.018, 1.614, 18.397], [4.687, 1.512, 19.914], [7.588, 8.454, 22.218], [5.106, 3.207, 23.98], [3.809, 4.954, 23.606], [0.33, -0.019, 15.388], [1.012, 3.146, 20.414], [3.81, 1.454, 23.607], [7.062, -0.207, 18.251], [3.78, 6.486, 19.748], [-0.189, 8.459, 22.018], [5.059, 4.96, 22.023], [9.121, 3.585, 19.682], [-0.143, 3.206, 23.973], [2.665, 3.206, 24.028], [1.165, 6.79, 20.34], [9.163, 6.51, 19.983], [-0.261, 1.584, 19.821], [6.252, 3.202, 20.454], [6.475, -0.296, 22.507], [6.229, 10.086, 20.21], [8.336, 1.169, 19.312], [3.548, 8.402, 18.125], [2.665, -0.296, 24.029], [2.315, 6.823, 18.37], [-0.19, 1.46, 22.016], [2.339, 8.455, 22.214], [0.5, -0.276, 20.264], [9.062, 4.955, 23.603], [6.474, 3.205, 22.506], [5.059, 1.46, 22.022], [7.242, 7.85, 13.938], [0.718, 8.058, 18.112], [2.664, 6.704, 24.028], [-0.211, 8.349, 19.882], [2.338, 4.955, 22.216], [5.154, 3.814, 13.434], [1.373, 9.561, 14.165], [6.908, 4.465, 11.414], [8.398, 1.546, 14.617], [0.381, 2.643, 15.435], [6.841, 2.137, 12.422], [1.041, 7.965, 14.976], [3.205, 1.506, 17.023], [5.272, -0.217, 16.931], [8.965, 7.74, 14.865], [4.237, 9.227, 12.293], [6.166, 8.273, 18.194], [1.766, 3.116, 17.072], [10.28, 6.094, 14.065], [4.798, 8.207, 16.236], [8.628, 8.738, 18.754], [7.486, 5.079, 16.028], [5.266, 7.994, 13.148], [9.806, 8.775, 16.543], [3.363, 6.278, 16.62], [8.524, 0.084, 16.873], [9.457, 1.778, 16.104], [8.546, 4.766, 14.656], [6.426, 6.625, 15.399]]}, "notes_on_the_results": {"known_limit": "Where our DFT code holds a lanthanide's 4f shell in the core, it uses pslibrary's PAW files with an added f projector. That projector was set by agreement with VASP, so a repeat in VASP isn't wholly independent. "}, "run_times": ["melt and quench of 2 cells with the learned potential PET-MAD, 64 runs (168 atoms): 2,110 to 5,756 s each on 4 vCPUs (AMD EPYC, Intel Xeon).", "r²SCAN relaxation in our DFT code, 128 runs (168 atoms): 141 to 1,227 s each on 16 vCPUs (AMD EPYC, Intel Xeon).", "HSE06 single point in our DFT code, 4 runs (168 atoms): 643 to 1,823 s each on 16 vCPUs (AMD EPYC, Intel Xeon)."]}